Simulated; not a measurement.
{"formula": "Cs3Nd2HoO6", "space_group": "C2/m", "property": "refractive index and optical absorption", "method": {"name": "r²SCAN by independent particles, moved to HSE06's gap, without excitons, local fields, phonons or spin–orbit coupling", "program": "our DFT code", "known_error": "We have no test with 4f electrons held in the core, and in our tests on 54 other crystals with direct gaps over 1.2 eV, it missed the refractive index measured below the gap by 3% on average."}, "notes": ["The 4f electrons of Nd and Ho are held in the core, so every transition from or to them is missing, and the real crystal can absorb light below these onsets.", "The onsets share the error of HSE06's gap. In our tests on six semiconductors with 4f electrons in the core, HSE06's gap was narrower than the measured one, mostly an edge of absorption, by 0.35 eV on average and by up to 0.6.", "Coordinates of k are in the reciprocal axes of the conventional cell.", "The remaining notes are on the crystal's structure and ground state.", "Nd and Ho are calculated as trivalent, with their 4f electrons held in the core, so those moments and levels are left out. Their PAW files are pslibrary's, regenerated with an added f projector that was set by agreement with VASP.", "The gap in r²SCAN is usually too narrow, but the 4f levels that are left out, above all Pr's and Tb's, can really lie inside a wide gap, and make the real one narrower still."], "structure": {"cell": {"a": 6.278, "b": 10.873, "c": 7.198, "beta": 106.88}, "sites": [["Cs", "2a", 0, 0, 0], ["Cs", "4g", 0, 0.3341, 0], ["Nd", "4h", 0, 0.1668, 0.5], ["Ho", "2d", 0, 0.5, 0.5], ["O", "4i", 0.2354, 0, 0.6685], ["O", "8j", 0.2163, 0.3397, 0.6678]], "relaxed_in": "r²SCAN", "starting_structure": "a calculated one from the Alexandria database"}, "values": {"refractive_index_at_long_wavelengths": 1.92, "electronic_permittivity": 3.68, "refractive_index_at_589_nm": 1.96, "refractive_index_at_589_nm_by_polarisation": {"perpendicular to the ab plane": 1.91, "along a": 1.98, "along b": 1.98}, "birefringence_at_long_wavelengths": 0.062, "birefringence_at_589_nm": 0.065, "abbe_number": 35, "onset_of_direct_absorption_at_1_per_μm_eV": 4.06, "onset_above_band_gap_eV": 0.11, "onset_of_direct_absorption_at_10_per_μm_eV": 5.56, "direct_absorption_at_589_nm_per_μm": 0, "efficiency_of_an_ideal_solar_cell_0.5_μm_thick_by_direct_absorption_percent": 0.0}, "ground_state": {"method": "r²SCAN", "program": "our DFT code", "energy_above_hull_meV_per_atom": 9, "magnetic_order_without_4f_moments": "none"}, "notes_on_the_results": {"notes": ["Every transition is moved up by 0.92 eV, which makes the least direct gap 4.02 eV, as in HSE06. The band gap in HSE06 is 3.94 eV, and without phonons nothing is absorbed between the two.", "The transition across r²SCAN's least direct gap, at the zone-boundary point k = (0, 1, 0), is weak: its Kane energy 2|p|²/m is 0.38 eV, as a mean over polarisations. The first transition at that point whose mean Kane energy is 1 eV or more lies 2.90 eV higher.", "Some polarisation reaches 1 per μm at 4.02 eV, and at 4.12 eV all of them do, a spread of 0.10 eV. The first polarisation lies nearly perpendicular to the ab plane and the last along b, 90° apart.", "Up to 11 eV, the mean ε₂, smoothed by 0.1 eV, has a peak of 5.8 at 8.6 eV."]}, "run_times": {"this_property": ["Our DFT code, HSE06 single point with band energies (12 atoms, 3×3×3 k-mesh, bands at 8 k-points): 2.5 min on 16 vCPUs (Intel Xeon).", "Our DFT code, r²SCAN single point with independent-particle optics (12 atoms, 84 k-points, 109 bands, k·p interpolation between the k-points): 1.9 min on 4 vCPUs (Intel Xeon).", "Our DFT code, r²SCAN single point with independent-particle optics (12 atoms, 84 k-points, 1 k-point for the optics, 37 empty bands): 38 s on 4 vCPUs (Intel Xeon).", "Together these used 50 vCPU-minutes."]}}